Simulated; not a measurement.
{"formula": "FeSbS", "space_group": "P2_1/c", "property": "self-trapping of a carrier as a small polaron", "of": {"carrier": "hole"}, "method": {"name": "r²SCAN supercell at one k-point, searched from several distortions in PBEsol, with the carrier's self-interaction avoided by taking its energy from an orbital of the distorted, neutral cell and its forces from a run with a twentieth of it", "program": "VASP 6.6.1, with our DFT code for the permittivities", "known_error": "In 34 cases in oxides and halides, of which only three were free holes, it agreed with measurement on whether a carrier traps itself."}, "notes": ["The values leave out spin–orbit coupling."], "caution": "The crystal's structure or ground state is in some doubt; see the notes after the results.", "values": {"trapping_energy_eV": 0.0}, "structure": {"cell": {"a": 6.018, "b": 5.908, "c": 5.996, "beta": 112.19}, "sites": [["Fe", "4e", 0.1986, 0.0169, 0.1972], ["Sb", "4e", 0.3527, 0.6319, 0.1305], ["S", "4e", 0.1415, 0.137, 0.8288]], "relaxed_in": "r²SCAN", "starting_structure": "a measured one from the Crystallography Open Database"}, "ground_state": {"method": "r²SCAN", "program": "our DFT code", "energy_above_hull_meV_per_atom": 114, "magnetic_order": "none"}, "notes_on_the_results": {"notes": ["The supercell has 72 atoms, and its images lie 11.2 Å apart. In that cell, at one mean-value k-point, away from Γ, VASP relaxed six starting distortions with PBEsol, in which none bound the hole, and then the likeliest of them with r²SCAN. In r²SCAN, at that k-point, the undistorted cell's highest filled orbital is 74% on Fe, 13% on Sb and 13% on S, counting only what lies within spheres about the atoms.", "No self-trapped hole was found. From the likeliest starting structure it spread too far to count as localised in both functionals, even when the forces that it exerts on the atoms were artificially increased. So the trapping energy is given as 0. A large polaron, wider than the cell, isn't ruled out.", "A starting distortion around a single atom was calculated for Fe, Sb and S. The ions of Fe are kept low-spin, and the method hasn't been tested on them.", "The remaining notes are on the crystal's structure and ground state.", "Without spin–orbit coupling, a narrow gap in r²SCAN of a compound of Sb, Te, Hg or Tl can be too wide as well as too narrow."]}, "run_times": {"this_property": ["Our DFT code, r²SCAN single point (12 atoms, 48 k-points): 9 s on 4 vCPUs (AMD EPYC).", "Our DFT code, r²SCAN DFPT Γ-point phonons, permittivity and Born charges with their ground state (12 atoms, 120 k-points, further k-points of its own for the field's response): 58 s on 16 vCPUs (AMD EPYC)."]}}